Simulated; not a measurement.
{"formula": "TiIr4Zn2Sn", "space_group": "P4/mmm", "property": "electric field gradients and quadrupole couplings", "method": {"name": "r²SCAN", "program": "dft", "known_error": "These runs use's own PAW data, which differ from the ground state's."}, "notes": ["The gradients are for atoms at rest. Vzz is the tensor's principal value of largest size. A coupling is the size of eQVzz/h, for the isotope's tabulated quadrupole moment Q (Stone, IAEA, INDC(NDS)-0833, 2021). A site's number counts its element's sites in the structure's order.", "Spin–orbit coupling is left out, which can move the gradients at and beside Ir and Sn. In our tests it moved some heavy elements' by next to nothing, and Bi's in Bi₂Se₃ by over half."], "caution": "Some of these results are doubtful; see the notes after them.", "structure": {"cell": {"a": 4.237, "c": 6.535}, "sites": [["Ti", "1a", 0, 0, 0], ["Ir", "4i", 0, 0.5, 0.2426], ["Zn", "1b", 0, 0, 0.5], ["Zn", "1c", 0.5, 0.5, 0], ["Sn", "1d", 0.5, 0.5, 0.5]], "relaxed_in": "r²SCAN", "starting_structure": "a calculated one from the Open Quantum Materials Database"}, "values": {"sites": {"Ti": {"Vzz_1e21_V_per_m2": -0.8, "asymmetry": 0.0, "isotope": "49Ti", "quadrupole_coupling_size_MHz": 4.79, "highest_NQR_line_MHz": 1.03}, "Ir": {"Vzz_1e21_V_per_m2": 11.3, "asymmetry": 0.19, "Vzz_axis": "along c", "isotope": "191Ir", "quadrupole_coupling_size_MHz": 223, "highest_NQR_line_MHz": 112}, "Zn1": {"Vzz_1e21_V_per_m2": -2.47, "asymmetry": 0.0, "isotope": "67Zn", "quadrupole_coupling_size_MHz": 7.28, "highest_NQR_line_MHz": 2.18}, "Zn2": {"Vzz_1e21_V_per_m2": 1.42, "asymmetry": 0.0, "isotope": "67Zn", "quadrupole_coupling_size_MHz": 4.18, "highest_NQR_line_MHz": 1.25}, "Sn": {"Vzz_1e21_V_per_m2": -2.92, "asymmetry": 0.0}}}, "ground_state": {"method": "r²SCAN", "program": "dft", "energy_above_hull_meV_per_atom": 60, "magnetic_order": "none"}, "notes_on_the_results": {"notes": ["By Löwdin's projections in the DFT code, Ir's d orbitals hold 8.28 electrons, and dxy + dx²−y² − (dxz + dyz)/2 − dz² is −0.07, with z along the axis of Vzz. These counts move charge from anions to cations, so they compare only between sites with like neighbours, and to about 0.03 electron. A positive imbalance makes Vzz more positive, but uneven p orbitals, which aren't counted, often outweigh it.", "The gradient at Ir is less sure than the known error says.", "At Ti, Zn1, Zn2 and Sn, a coarser mesh of k-points may change the gradient by up to a quarter, or by 0.04 × 10²¹ V/m² where it is small."]}, "run_times": {"this_property": ["r²SCAN single point with electric field gradients (8 atoms, 3,388 k-points): 63 s on 4 vCPUs (Intel Xeon).", "r²SCAN single point with electric field gradients on a coarser k-mesh as a check (8 atoms, 1,620 k-points): 19 s on 4 vCPUs (Intel Xeon).", "r²SCAN single point (8 atoms, 720 k-points): 18 s on 4 vCPUs (AMD EPYC).", "Together these used 6.7 vCPU-minutes."]}}